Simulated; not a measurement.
{"formula": "Sc2SbS", "space_group": "R3m", "property": "relaxed structure and formation energy", "method": {"name": "r²SCAN", "program": "dft", "known_error": "On compounds other than oxides and halides in our tests, it missed measured formation enthalpies by 0.06 eV per atom and volumes by 1.6% on average. Its competing phases and elements may have used any of our builds. Put on one zero, their energies agreed within 0.13 meV per atom in nine of ten, but about one magnetic run in fifty ended in another state."}, "notes": ["A learned potential took the relaxation's first steps, and DFT finished it. No distortion of lower symmetry was looked for, except any that an order of spins or orbitals brings, so the crystal may be unstable against one.", "The values with spin–orbit coupling rest on a further run, with no atom moved. All the others leave it out.", "The hull is built from a list of measured and predicted phases of these elements, in the same method. Most of those were relaxed by a learned potential and then loosely by DFT, which in a few left the potential's cell as it was.", "In our tests the cohesive energies of 22 transition metals missed by 0.4 eV per atom on average, and a compound carries its elements' errors in proportion.", "The states at the Fermi level are averaged over about 0.1 eV.", "A label such as Sc1 counts that element's sites, in the structure's order.", "The formation energy is relative to hcp Sc (ferromagnetic in r²SCAN, unlike the real metal; the moments lower that metal by about 40 meV per Sc atom), rhombohedral Sb and orthorhombic S₈."], "structure": {"cell": {"a": 3.821, "c": 20.301}, "sites": [["Sc", "3a", 0, 0, 0], ["Sc", "3a", 0, 0, 0.1879], ["Sb", "3a", 0, 0, 0.4268], ["S", "3a", 0, 0, 0.5972]], "relaxed_in": "r²SCAN", "before_relaxation": {"source": "a calculated one from the Alexandria database", "space_group": "R3m", "cell": {"a": 3.78, "c": 20.631}, "sites": [["Sc", "3a", 0, 0, 0], ["Sc", "3a", 0, 0, 0.1921], ["Sb", "3a", 0, 0, 0.4287], ["S", "3a", 0, 0, 0.5986]]}}, "values": {"formation_energy_eV_per_atom": -1.502, "energy_above_hull_meV_per_atom": 129, "cohesive_energy_eV_per_atom": 4.89, "band_gap_eV": 0.0, "states_at_fermi_level_per_eV_per_atom": 0.56, "unenhanced_sommerfeld_coefficient_mJ_per_K2_per_mol_of_atoms": 1.33, "density_g_per_cm3": 4.73, "volume_Å3_per_atom": 21.39, "magnetic_order": "none", "formation_energy_with_spin_orbit_eV_per_atom": -1.503, "band_gap_with_spin_orbit_eV": 0.0, "states_at_fermi_level_with_spin_orbit_per_eV_per_atom": 0.57, "dimensions_of_bonding": 3, "is_polar": true, "nearest_neighbours_Å": {"Sc–S": 2.62, "Sc–Sb": 2.91}, "neighbours": {"Sc1": "3 S at 2.62 Å, 3 Sb at 2.91 Å and 3 Sc at 3.69 Å", "Sc2": "3 S at 2.69 Å, 3 Sb at 2.92 Å and 3 Sc at 3.69 Å", "Sb": "6 Sc (3 at 2.91 and 3 at 2.92 Å) [trigonal prism]", "S": "6 Sc (3 at 2.62 and 3 at 2.69 Å) [SSc₆ octahedron]"}, "shortest_distances_of_other_pairs_Å": {"Sb–Sb": 3.82}, "lowest_mixture_of_other_formulas": [{"formula": "ScS", "space_group": "P6_3/mmc", "share_of_atoms": 0.5, "formation_energy_eV_per_atom": -2.123, "structure_is_by_analogy": true}, {"formula": "ScSb", "space_group": "Fm-3m", "share_of_atoms": 0.5, "formation_energy_eV_per_atom": -1.121, "structure_is_from": "the Materials Project"}], "energy_above_that_mixture_meV_per_atom": 120}, "notes_on_the_results": {"notes": ["Through its 3 S, each Sc shares edges with 3 Sc, and corners with 9 Sc (Sc–S–Sc 90 to 178°). That count leaves out Sb.", "The crystal lies 129 meV per atom above another structure of this formula, one from OQMD in space group Pnma. That structure has a formation energy of −1.631 eV per atom and 22.1 Å³ per atom, and is listed with 16 atoms in its primitive cell. On its own mesh of k-points, that structure's gap is zero in r²SCAN.", "No lower state came from starting with parallel or opposed spins. The first, coarse run had moments, which died in the relaxation."]}, "run_times": {"relaxation_and_ground_state": ["The learned potential PET-MAD, first guess at the structure, which DFT may not use (4 atoms): 14 s on 4 vCPUs (AMD EPYC).", "r²SCAN single point, 8 runs: from 6 s (4 atoms, 400 k-points, light settings) to 31 s (8 atoms, 200 k-points, spin-polarised, light settings) on 4 vCPUs, summing to 2.1 min.", "r²SCAN relaxation, 2 runs (4 atoms, 500 k-points, spin-polarised, 5 steps): 20 to 24 s each on 4 vCPUs (Intel Xeon).", "r²SCAN relaxation (4 atoms, 2,916 k-points, 4 steps): 26 s on 16 vCPUs (Intel Xeon).", "r²SCAN single point with band energies (4 atoms, 500 k-points, bands at 300 k-points): 14 s on 4 vCPUs (Intel Xeon).", "r²SCAN single point with density of states (4 atoms, 1,728 k-points): 32 s on 4 vCPUs (Intel Xeon).", "r²SCAN+SOC single point with density of states (4 atoms, 1,728 k-points): 20 s on 16 vCPUs (Intel Xeon).", "Together these used 28 vCPU-minutes."]}}